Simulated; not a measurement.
{"material": "amorphous SiO₂/largely crystalline HfO₂ with an oxide layer of 75% Mg and 25% V", "family": "dipole layers between amorphous silica and largely crystalline hafnia", "design": {"dopant": "V", "codopant": "Mg", "share": 75}, "added_cations_1e14_per_cm2": {"Mg": 5.44, "V": 1.81}, "method": "Learned potentials made this structure. NEP89 quenched the two films, and PET-MAD relaxed them, and then, with every mass set to 25 u, melted the middle of the stack at 5000 K, held it at 3200 K for 4.5 ps, cooled it to 1400 K in 9 ps and then to 100 K, and relaxed it. r²SCAN at 500 eV (PAW, Γ point, dipole correction) then relaxed it for up to 12 steps, towards 0.12 eV/Å. Atoms tagged 0 stayed where the potentials put them, and those tagged 2 moved as one body. The undoped stacks' and crystalline oxides' values were calculated beforehand in the DFT code, with the same PAW files. A threshold shift is the vacuum step of a blank, which is the same stack with a layer of HfO₂, less this stack's.", "check_against_measurements": "This method missed its check: for six elements, differences between mean shifts were 0.32 V off, where 0.25 was allowed and predicting no change gives 0.44. That supports a large change's direction, and not its size. The other quantities are unchecked. No measured shift was compared for V.", "limits": "There is no silicon channel, gate metal or fixed charge, and the layer was put at the interface by hand. The potentials have no explicit long-range electrostatics. PET-MAD's energies favour large dipoles more than r²SCAN's do, so it probably exaggerates differences between layers. The slab's free faces can set its gap. The melt's height is fixed by an assumed volume for each oxide, which the added thickness mostly repeats.", "note": "This is one small glass. Its step scatters from glass to glass by 0.6 to 1.2 V, depending on the layer, so only the mean of many is a prediction. A state's shares are as the DFT code divides it among the atoms, and another division would give other shares.", "zero_of_the_shifts": "The blank only adds HfO₂ to HfO₂, which should shift nothing, yet its vacuum step lies 0.26 ± 0.05 V from that of the stack with no layer, for an unknown cause. So the zero of these shifts is unsure by about that much, and those from the blank were mostly more negative than the measured ones.", "threshold_shift_of_all_cells_V": {"mean": -0.298, "standard_error": 0.081, "cells": 127, "mean_from_the_stack_with_no_layer": -0.029}, "r2SCAN": {"vacuum_step_hafnia_less_silica_eV": -1.712, "slab_gap_eV": 1.975, "highest_filled_state_shares": {"O": 0.94, "Si": 0.04, "Hf": 0.0, "Mg": 0.02, "V": 0.0}, "lowest_empty_state_shares": {"O": 0.28, "Si": 0.01, "Hf": 0.02, "Mg": 0.01, "V": 0.68}, "threshold_shift_V": 0.736, "largest_force_left_eV_per_angstrom": 0.084, "dopants": {"Mg": {"effective_coordination_number": 3.87, "oxygen_bond_angstrom": 2.012, "share_of_its_oxygens_on_Si": 0.67, "share_of_its_oxygens_on_Hf": 0.38}, "V": {"effective_coordination_number": 3.94, "oxygen_bond_angstrom": 1.726, "share_of_its_oxygens_on_Si": 0.44, "share_of_its_oxygens_on_Hf": 0.33}}, "Si_O_Si_bridges": 38, "oxygens_on_one_Si": 20, "O_O_bonds": 0}, "structure_from_the_learned_potentials": {"cell_angstrom": [10.5, 10.5, 29.0], "elements": "O O O O O O Si O Si Si Si O O O O O Si Si Si O O O O O O Si Si Si O O O Si O O O O Si O O O O Si O O O O Si Si O O Si Si O O Si O O O O O Si Si Si Si O O O Si O O O Si O O Hf O O Hf O Hf O O O Hf O Hf O O O O Hf O Hf Hf Hf Hf O O O O O O Hf O O O Hf O Hf O O O O Hf O O Hf Hf O O O Hf O O Hf O Hf O O O Hf Hf O O O Hf Hf O O O O Hf O O Mg Mg O O Mg O O O O O Mg O Mg O Mg V O O V", "tags": "1011100110110100010100100110001000010111100100001000111100111110010101012111221222212211122121112112112221111211222212122112211221112212211122211111111111111111111", "positions_angstrom": [[7.993, 2.689, 9.933], [5.072, 6.774, 6.644], [5.206, 6.708, 10.265], [6.494, 4.027, 16.313], [3.818, 1.064, 15.193], [7.881, 7.636, 6.307], [1.552, 8.604, 6.65], [5.732, 9.867, 11.31], [4.148, 5.419, 9.993], [4.148, 9.952, 6.482], [7.287, 9.497, 11.151], [3.984, 7.679, 13.715], [2.979, 3.093, 6.552], [5.653, 5.097, 13.061], [3.766, 5.393, 8.374], [9.77, 1.144, 8.739], [4.413, 2.364, 6.783], [5.221, 0.335, 15.492], [8.202, 1.289, 9.143], [4.829, 4.118, 10.679], [1.189, 4.68, 8.133], [5.832, 3.13, 6.475], [1.521, 1.169, 12.426], [2.469, 7.542, 7.514], [9.342, 5.638, 5.586], [1.981, 7.055, 10.909], [7.152, 2.564, 16.332], [9.357, 4.074, 6.033], [6.7, 7.83, 8.499], [0.802, 9.751, 7.513], [0.634, 6.736, 10.134], [0.252, 5.694, 8.994], [4.373, 0.968, 5.935], [9.897, 6.681, 7.994], [2.63, 5.498, 6.051], [7.479, 7.905, 10.87], [3.447, 0.871, 8.936], [7.963, 9.739, 12.595], [0.948, 10.136, 10.285], [1.879, 4.662, 19.843], [8.474, 4.363, 11.938], [7.42, 2.819, 6.755], [1.883, 1.278, 8.753], [6.259, 2.532, 12.27], [0.444, 3.66, 5.945], [4.423, 2.023, 8.371], [1.805, 4.212, 6.677], [0.62, 0.262, 8.752], [3.793, 3.076, 17.192], [3.784, 10.035, 8.075], [9.432, 7.019, 6.454], [6.34, 7.835, 6.921], [5.603, 6.789, 16.725], [9.86, 4.576, 9.724], [6.809, 6.875, 9.821], [1.649, 7.453, 12.469], [8.34, 2.939, 5.347], [7.462, 1.465, 7.688], [6.006, 0.317, 14.049], [3.497, 0.728, 10.564], [5.2, 3.755, 12.26], [8.436, 4.233, 10.375], [2.625, 8.438, 13.3], [3.541, 6.37, 7.099], [8.438, 3.956, 7.431], [7.839, 10.454, 9.964], [2.795, 9.296, 5.777], [0.206, 3.084, 16.065], [5.598, 9.187, 6.357], [3.076, 9.623, 12.259], [0.24, 7.899, 5.91], [2.083, 0.181, 11.359], [7.655, 2.981, 21.635], [2.871, 7.886, 16.715], [9.936, 8.157, 18.452], [2.848, 5.66, 10.914], [7.655, 9.982, 21.636], [3.816, 1.227, 22.132], [8.669, 7.132, 17.168], [1.151, 6.476, 23.227], [7.699, 1.229, 23.592], [10.183, 6.478, 21.833], [10.182, 2.978, 21.835], [5.295, 6.401, 14.508], [2.446, 4.727, 23.603], [1.152, 2.976, 23.228], [9.236, 4.086, 19.811], [5.946, 1.367, 16.628], [6.362, 8.698, 18.483], [7.698, 4.729, 23.59], [6.406, 2.976, 23.222], [0.666, 9.436, 17.214], [9.069, 4.728, 22.12], [7.623, 2.829, 19.489], [4.484, 8.247, 17.964], [4.629, 1.659, 18.47], [0.005, 1.227, 23.648], [5.752, 3.57, 18.887], [0.602, 3.408, 17.615], [5.259, 1.226, 23.653], [3.845, 6.18, 18.515], [4.092, 4.965, 15.46], [1.152, 9.976, 23.228], [0.004, 4.728, 23.649], [2.405, 6.48, 21.646], [3.595, 8.326, 19.862], [7.24, 8.251, 16.383], [0.533, 6.443, 18.232], [4.93, 4.819, 17.4], [10.181, 9.976, 21.837], [9.196, 1.304, 13.329], [1.079, 8.491, 19.669], [4.93, 9.977, 21.84], [6.405, 6.476, 23.221], [2.446, 1.23, 23.605], [5.258, 8.226, 23.653], [2.249, 10.185, 19.543], [9.069, 1.227, 22.12], [8.816, 1.219, 19.988], [2.404, 2.981, 21.645], [7.656, 6.481, 21.635], [7.554, 9.961, 19.533], [0.922, 1.169, 19.155], [2.446, 8.229, 23.602], [3.818, 8.226, 22.131], [6.309, 1.089, 19.413], [0.614, 3.226, 19.584], [5.258, 4.727, 23.653], [7.698, 8.228, 23.59], [8.293, 9.842, 15.26], [2.105, 6.607, 19.494], [3.423, 3.062, 15.058], [0.004, 8.226, 23.65], [4.93, 2.977, 21.84], [8.688, 9.806, 17.89], [6.406, 9.976, 23.222], [9.069, 8.227, 22.12], [8.809, 8.362, 20.049], [3.539, 1.295, 20.068], [1.484, 3.1, 14.966], [4.93, 6.476, 21.838], [3.816, 4.726, 22.132], [2.404, 9.983, 21.646], [1.841, 9.253, 14.476], [4.444, 8.579, 10.867], [8.02, 3.083, 13.184], [5.337, 9.363, 16.141], [0.523, 7.161, 15.608], [0.556, 1.336, 14.019], [9.652, 4.178, 15.603], [2.827, 8.136, 10.144], [6.983, 7.378, 14.655], [7.415, 5.41, 9.719], [7.597, 2.136, 14.863], [9.978, 5.762, 16.62], [3.699, 10.286, 18.065], [9.977, 0.779, 17.652], [3.966, 3.057, 13.116], [5.044, 0.94, 12.334], [1.449, 8.443, 16.014], [8.192, 2.356, 17.567], [10.402, 1.494, 15.908], [7.94, 0.328, 13.977]]}, "structure_after_r2SCAN": {"cell_angstrom": [10.5, 10.5, 29.0], "elements": "O O O O O O Si O Si Si Si O O O O O Si Si Si O O O O O O Si Si Si O O O Si O O O O Si O O O O Si O O O O Si Si O O Si Si O O Si O O O O O Si Si Si Si O O O Si O O O Si O O Hf O O Hf O Hf O O O Hf O Hf O O O O Hf O Hf Hf Hf Hf O O O O O O Hf O O O Hf O Hf O O O O Hf O O Hf Hf O O O Hf O O Hf O Hf O O O Hf Hf O O O Hf Hf O O O O Hf O O Mg Mg O O Mg O O O O O Mg O Mg O Mg V O O V", "tags": "1011100110110100010100100110001000010111100100001000111100111110010101012111221222212211122121112112112221111211222212122112211221112212211122211111111111111111111", "positions_angstrom": [[8.008, 2.689, 9.932], [5.072, 6.774, 6.644], [5.203, 6.658, 10.286], [6.154, 3.87, 16.293], [3.444, 0.867, 14.992], [7.881, 7.636, 6.307], [1.552, 8.604, 6.65], [5.643, 9.864, 11.189], [4.121, 5.399, 9.992], [4.148, 9.952, 6.482], [7.2, 9.498, 11.077], [3.733, 7.709, 13.655], [2.979, 3.093, 6.552], [5.428, 5.052, 13.007], [3.766, 5.393, 8.374], [9.77, 1.144, 8.739], [4.413, 2.364, 6.783], [4.862, 0.167, 15.291], [8.202, 1.289, 9.143], [4.763, 4.056, 10.624], [1.189, 4.68, 8.133], [5.832, 3.13, 6.475], [1.372, 1.213, 12.396], [2.469, 7.542, 7.514], [9.342, 5.638, 5.586], [1.968, 7.08, 10.891], [6.737, 2.379, 16.23], [9.357, 4.074, 6.033], [6.7, 7.83, 8.499], [0.802, 9.751, 7.513], [0.66, 6.782, 10.064], [0.252, 5.694, 8.994], [4.373, 0.968, 5.935], [9.897, 6.681, 7.994], [2.63, 5.498, 6.051], [7.426, 7.901, 10.866], [3.447, 0.871, 8.936], [7.816, 9.751, 12.538], [0.931, 10.127, 10.271], [1.479, 4.379, 19.667], [8.43, 4.36, 11.964], [7.42, 2.819, 6.755], [1.883, 1.278, 8.753], [6.256, 2.521, 12.232], [0.444, 3.66, 5.945], [4.423, 2.023, 8.371], [1.805, 4.212, 6.677], [0.62, 0.262, 8.752], [3.368, 2.86, 16.972], [3.784, 10.035, 8.075], [9.432, 7.019, 6.454], [6.34, 7.835, 6.921], [5.161, 6.612, 16.57], [9.866, 4.599, 9.767], [6.791, 6.856, 9.809], [1.467, 7.495, 12.405], [8.34, 2.939, 5.347], [7.462, 1.465, 7.688], [5.735, 0.208, 13.915], [3.446, 0.793, 10.582], [5.136, 3.678, 12.198], [8.432, 4.232, 10.4], [2.376, 8.504, 13.266], [3.541, 6.37, 7.099], [8.438, 3.956, 7.431], [7.814, 10.441, 9.92], [2.795, 9.296, 5.777], [-0.143, 2.862, 15.927], [5.598, 9.187, 6.357], [2.932, 9.694, 12.304], [0.24, 7.899, 5.91], [2.016, 0.25, 11.346], [7.024, 2.684, 21.454], [2.412, 7.653, 16.402], [9.454, 7.89, 18.326], [2.838, 5.681, 10.938], [7.023, 9.686, 21.454], [3.185, 0.931, 21.951], [8.18, 6.872, 17.046], [0.52, 6.18, 23.046], [7.068, 0.933, 23.411], [9.552, 6.182, 21.652], [9.551, 2.682, 21.654], [4.942, 6.315, 14.44], [1.815, 4.43, 23.422], [0.52, 2.68, 23.047], [8.685, 3.824, 19.665], [5.514, 1.212, 16.457], [5.842, 8.472, 18.322], [7.067, 4.432, 23.409], [5.775, 2.679, 23.041], [0.348, 9.279, 17.301], [8.437, 4.431, 21.939], [7.07, 2.575, 19.336], [3.991, 8.026, 17.762], [4.085, 1.397, 18.288], [-0.626, 0.93, 23.467], [5.22, 3.314, 18.759], [0.119, 3.26, 17.492], [4.628, 0.929, 23.472], [3.347, 5.974, 18.278], [3.754, 4.761, 15.284], [0.521, 9.679, 23.047], [-0.627, 4.432, 23.468], [1.774, 6.184, 21.465], [3.031, 8.078, 19.638], [6.853, 8.132, 16.286], [0.074, 6.186, 18.024], [4.479, 4.596, 17.241], [9.55, 9.68, 21.656], [9.042, 1.242, 13.399], [0.523, 8.162, 19.615], [4.298, 9.68, 21.659], [5.774, 6.179, 23.04], [1.815, 0.934, 23.423], [4.627, 7.929, 23.472], [1.656, 9.897, 19.301], [8.438, 0.931, 21.939], [8.23, 0.923, 19.828], [1.772, 2.685, 21.464], [7.025, 6.184, 21.454], [7.026, 9.702, 19.375], [0.352, 0.966, 19.053], [1.815, 7.933, 23.421], [3.187, 7.93, 21.949], [5.754, 0.816, 19.204], [0.119, 2.994, 19.456], [4.627, 4.43, 23.472], [7.067, 7.932, 23.408], [7.966, 9.746, 15.199], [1.61, 6.33, 19.306], [3.093, 2.872, 14.836], [-0.627, 7.929, 23.469], [4.298, 2.68, 21.659], [8.206, 9.522, 17.727], [5.774, 9.679, 23.041], [8.438, 7.93, 21.938], [8.24, 8.066, 19.863], [2.955, 1.0, 19.862], [1.157, 2.899, 14.873], [4.299, 6.179, 21.657], [3.185, 4.43, 21.95], [1.772, 9.686, 21.465], [1.439, 9.263, 14.397], [4.45, 8.42, 11.138], [8.06, 3.126, 13.307], [4.95, 9.209, 15.978], [-0.068, 7.218, 15.507], [0.417, 0.987, 14.012], [9.298, 3.927, 15.344], [2.888, 8.155, 10.212], [6.636, 7.274, 14.551], [7.416, 5.399, 9.715], [7.264, 2.025, 14.778], [9.501, 5.566, 16.38], [3.164, 10.029, 17.851], [9.409, 0.607, 17.542], [3.896, 2.874, 12.97], [4.945, 0.969, 12.192], [0.993, 8.385, 15.918], [7.766, 2.077, 17.457], [10.122, 1.257, 15.869], [7.71, 0.297, 13.938]]}, "run_times": ["melt and quench of 2 cells with the learned potential PET-MAD, 64 runs (163 atoms): 3,228 to 6,364 s each on 4 vCPUs (AMD EPYC, Intel Xeon).", "r²SCAN relaxation, 128 runs (163 atoms): 107 to 753 s each on 16 vCPUs (AMD EPYC, Intel Xeon).", "HSE06 single point, 4 runs (163 atoms): 547 to 902 s each on 16 vCPUs (AMD EPYC, Intel Xeon)."]}